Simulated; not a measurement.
{"formula": "MgZnTe2", "space_group": "P3m1", "property": "lattice thermal conductivity", "of": {"temperature_K": 600}, "method": {"name": "the phonons' Boltzmann equation with three-phonon, four-phonon and isotope scattering, and wave-like tunnelling between branches, on forces from r²SCAN+rVV10", "program": "The DFT code, phono3py 4.13 and FourPhonon 1.3, with our own scripts for the force constants", "known_error": "In our tests near 300 K, some in PBEsol, crystals that were too anharmonic for this method or had imaginary modes came out at 0.3 to 4 times the measured value."}, "notes": ["Mg and Zn are ordered here on sites with like surroundings, over which a real sample may mix them at random. The conductivity is the ordered model's. Scattering by disorder is left out, so the disordered alloy's may be several times lower, above all where it mixes unlike masses.", "An element's sites are numbered in the order in which the structure lists them.", "Wavevectors q are in the reciprocal axes of the conventional cell.", "The values leave out spin–orbit coupling.", "The remaining notes are on the crystal's structure and ground state.", "The gap in r²SCAN+rVV10 is typically 20 to 30% too narrow, by our tests.", "With spin–orbit coupling a gap in r²SCAN+rVV10 is usually too narrow, so it needn't be nearer the real one than the gap without."], "caution": "Some of these results are doubtful; see the notes after them.", "values": {"conductivity_W_per_m_K": null}, "structure": {"cell": {"a": 4.411, "c": 7.3}, "sites": [["Mg", "1a", 0, 0, 0], ["Zn", "1b", "1/3", "2/3", 0.4986], ["Te", "1a", 0, 0, 0.3829], ["Te", "1b", "1/3", "2/3", 0.8605]], "relaxed_in": "r²SCAN+rVV10", "starting_structure": "a calculated one from the Alexandria database"}, "ground_state": {"method": "r²SCAN+rVV10", "program": "dft", "energy_above_hull_meV_per_atom": 27, "magnetic_order": "none"}, "notes_on_the_results": {"notes": ["The conductivity isn't settled, since in displacements as large as thermal motion's at 600 K the cubic forces are 31.8% of the harmonic ones, and we trust force constants of the lattice at rest only up to 30%. Its phonons' widths are on average 3.0% of their frequencies. The fitted force constants give no imaginary phonon.", "The solution itself came to 3.77 W/(m K), as a mean over directions. That and the figures below may be far off, and count as no values. In our tests, crystals that were too anharmonic mostly came out at 0.4 to 0.9 times their measured conductivities, but CuI at 4 times. The force constants were fitted to the forces in 150 randomly displaced supercells, with Born charges found by perturbation theory with r²SCAN.", "By direction, the solution came to 3.83 W/(m K) in the plane of a and b, and 3.65 along c.", "The heat capacity is 1.33 MJ/(m³ K). In displacements as large as classical thermal motion's, the cubic forces are 32% of the harmonic ones. The strongest bonds set that figure, which says little of a loosely held atom. Over all the modes, most of which carry little heat, the phonons' widths are on average 3.0% of their frequencies, and would be 1.0% without four-phonon scattering. Four-phonon collisions make 33% of the scattering of those that carry the heat.", "Half of the heat is carried by phonons below 36 cm⁻¹, and nine tenths below 73, in a spectrum that reaches 294 and whose widest gap runs from 191 to 253. Half is carried by free paths of over 41 nm, in modes that hold 1.7% of the heat capacity. Half is carried by phonons that are faster than 1.8 km/s, and half by those that live longer than 22 ps. These medians follow whichever modes still carry the heat, so more scattering can raise them.", "By frequency, in steps of 10 cm⁻¹ from zero, the shares of the heat are 5, 18, 18, 17, 11, 12, 8, 4, 3 and 1%, with 4% above 100. By branch, counted from the lowest at each wavevector, the first 6 carry 24, 31, 20, 9, 14 and 1%, and the other 6 together 1%.", "These are the 8 modes with the largest shares of the heat on this mesh of 3,971 wavevectors, each with its number of equivalent wavevectors, its frequency, speed and lifetime, and their joint share: branch 3 at q = (1/19, 0, 0), ×6, 17 cm⁻¹, 3.7 km/s, 98 ps, 3.5%; branch 3 at q = (1/19, 0, 1/11), ×6, 23 cm⁻¹, 3.6 km/s, 80 ps, 2.3%; branch 2 at q = (1/19, 0, 1/11), ×6, 13 cm⁻¹, 2.3 km/s, 170 ps, 1.9%; branch 3 at q = (0, 0, 1/11), ×2, 18 cm⁻¹, 4.2 km/s, 130 ps, 1.9%; branch 1 at q = (1/19, 0, 0), ×6, 8 cm⁻¹, 1.8 km/s, 230 ps, 1.9%; branch 3 at q = (0, 1/19, 1/11), ×6, 23 cm⁻¹, 3.6 km/s, 60 ps, 1.6%; branch 2 at q = (1/19, 1/19, 1/11), ×12, 17 cm⁻¹, 1.9 km/s, 92 ps, 1.2%; branch 2 at q = (1/19, 0, 0), ×6, 9 cm⁻¹, 1.9 km/s, 140 ps, 1.2%. The modes nearest Γ also stand for the longer waves that the mesh misses, so their shares, and those of the lowest frequencies, depend on the mesh. The four-phonon rates are sampled at random, so the lifetime and share of a mode that is scattered mostly that way can be far off.", "It would be 61% higher without four-phonon scattering, 1% higher with one isotope of each element, and 1% lower by relaxation times, which treat every collision as resisting the flow. Tunnelling between modes gives 2% of it, or 0.07 W/(m K), which is left out of the shares of the heat above. Our own correction for the longest sound waves, which phono3py's mesh samples poorly, gives 8% of the conductivity. In grains of 100 nm, whose walls scatter every phonon, it is 2.41 W/(m K), or 64% as much. Of the heat in those grains, tunnelling aside, half is carried below 47 cm⁻¹ and nine tenths below 83, and the lowest three branches carry 66%. With tunnelling, the conductivity within such a grain is 2.57 W/(m K) along a, 2.57 along b and 2.09 along c.", "By the fitted force constants, the lowest optical mode at Γ is 39 cm⁻¹, moving the atoms mostly perpendicular to c, with 74% of its kinetic energy on Te (47% on Te2 and 27% on Te1) and 17% on Zn; and the lowest mode of the waves that double the cell, at A, is 27 cm⁻¹, moving the atoms mostly perpendicular to c, with 69% of its kinetic energy on Te (50% on Te1 and 18% on Te2) and 28% on Zn. Under 40 cm⁻¹ the fit can be off by tens of cm⁻¹, and can hide a weak instability. A mode can be low because its atoms are heavy, so these shares needn't show which atom is held most loosely.", "A separate calculation of its harmonic spectrum, by frozen waves, found no imaginary mode at its own wavevectors.", "The remaining notes are on the crystal's structure and ground state.", "Another structure of this formula, one from Alexandria in space group I-42d, lies 11 meV per atom below the crystal."]}, "run_times": {"this_property": ["Drawing of randomly displaced supercells: 2 s on 4 vCPUs (AMD EPYC).", "r²SCAN+rVV10 single point, 82 runs: from 7 s (24 atoms, 12 k-points) to 18 s (32 atoms, 18 k-points) on 16 vCPUs (AMD EPYC), summing to 14 min.", "r²SCAN+rVV10 single point, 72 runs: from 9 s (16 atoms, 2×2×2 k-mesh) to 23 s (20 atoms, 12 k-points) on 4 vCPUs (AMD EPYC), summing to 19 min.", "r²SCAN DFPT permittivity and Born charges with their ground state (4 atoms, 144 k-points, 405-point k-mesh for the density and further k-points of its own for the field's response): 51 s on 4 vCPUs (AMD EPYC).", "phono3py and FourPhonon, phonon Boltzmann transport with three-phonon scattering and randomly sampled four-phonon processes, after a fit of force constants to given forces (4 atoms, 3,971 three-phonon q-points): 4.5 min on 16 vCPUs (AMD EPYC).", "Together these used 6.3 vCPU-hours."]}}